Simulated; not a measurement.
{"formula": "Cu2CdGeSe2S2", "space_group": "Fmm2", "property": "Seebeck coefficient against doping and temperature", "of": {"carriers": "holes"}, "method": {"name": "Boltzmann equation at a constant relaxation time, on r²SCAN's bands with spin–orbit coupling", "program": "The DFT code and BoltzTraP2 26.3.1", "known_error": "In our tests on 18 doped crystals with gaps under 1 eV in r²SCAN, it missed 76 measured coefficients by 24 μV/K in the median, and nine in ten by under 100."}, "notes": ["BoltzTraP2 interpolated the bands from 350 k-points that symmetry leaves distinct, and misses further points near the edges by about 2 meV.", "The undoped values hang on the gap, and the coefficient above all on the assumption that electrons and holes have the same relaxation time. At 300 K they hold only for a perfect crystal, since a real one's defects can outnumber so few carriers. At 300 K the coefficient can be tens of μV/K off, since the sums count no state over 18 kT from the Fermi level.", "Each mass is that of one parabolic band with as many holes and the same conductivity or Seebeck coefficient. Those are of the holes alone, and count the undoped crystal's own among them.", "The values without an axis are for grains of all orientations side by side.", "While one sign of carrier conducts, the coefficient depends on how the relaxation time changes with energy, and not on its length. The second set of values has scattering in proportion to the density of states, which in doped crystals missed measurements by more, nearly always falling short, and sometimes had the wrong sign.", "Doping only moves the Fermi level in the static crystal's bands, which is crude at 10²¹ per cm³. Phonon drag and polarons are left out, and whether the crystal can be so doped or so heated isn't calculated.", "The remaining notes are on the crystal's structure and ground state.", "r²SCAN puts Cu's and Ag's filled d levels too high, so such a compound's gap is typically 0.6 to 1.1 eV too narrow, and can close."], "caution": "Some of these results are doubtful; see the notes after them.", "structure": {"cell": {"a": 7.944, "b": 7.976, "c": 10.792}, "sites": [["Cu", "8b", 0.25, 0.25, 0], ["Cd", "4a", 0, 0, 0.228], ["Ge", "4a", 0, 0, 0.7329], ["Se", "8c", 0, 0.2324, 0.8714], ["S", "8d", 0.2248, 0, 0.6024]], "relaxed_in": "r²SCAN", "starting_structure": "a calculated one from the Open Quantum Materials Database"}, "values": {"net_doping_per_cm3": [1e+18, 1e+19, 1e+20, 1e+21], "seebeck_coefficient_microvolt_per_K": {"300 K": [563, 370, 202, 75], "600 K": [358, 491, 304, 139], "900 K": [-138, 296, 361, 183]}, "seebeck_coefficient_with_scattering_by_density_of_states_microvolt_per_K": {"300 K": [439, 249, 107, 34], "600 K": [-443, 168, 202, 68], "900 K": [-240, -314, 80, 102]}, "seebeck_coefficient_by_axis_microvolt_per_K": {"a": {"300 K": [538, 345, 182, 76], "600 K": [427, 482, 296, 143], "900 K": [-89, 348, 360, 185]}, "b": {"300 K": [618, 422, 237, 80], "600 K": [314, 515, 325, 147], "900 K": [-157, 282, 378, 196]}, "c": {"300 K": [573, 379, 206, 69], "600 K": [310, 485, 297, 125], "900 K": [-166, 246, 346, 166]}}, "conductivity_over_relaxation_time_1e18_per_ohm_m_s": {"300 K": [0.031, 0.3, 2.9, 27], "600 K": [0.04, 0.28, 2.7, 25], "900 K": [0.38, 0.35, 2.5, 23]}, "conductivity_over_relaxation_time_by_axis_1e18_per_ohm_m_s": {"a": {"300 K": [0.047, 0.46, 4.0, 32], "600 K": [0.048, 0.36, 3.5, 31], "900 K": [0.38, 0.42, 3.1, 28]}, "b": {"300 K": [0.017, 0.17, 1.9, 24], "600 K": [0.032, 0.21, 2.1, 22], "900 K": [0.36, 0.31, 2.1, 20]}, "c": {"300 K": [0.028, 0.28, 2.8, 26], "600 K": [0.04, 0.26, 2.6, 23], "900 K": [0.41, 0.34, 2.2, 19]}}, "undoped_seebeck_coefficient_microvolt_per_K": {"300 K": -594, "600 K": -274, "900 K": -177}, "undoped_seebeck_coefficient_with_scattering_by_density_of_states_microvolt_per_K": {"300 K": -765, "600 K": -359, "900 K": -224}, "undoped_seebeck_coefficient_by_axis_microvolt_per_K": {"a": {"300 K": -466, "600 K": -222, "900 K": -140}, "b": {"300 K": -687, "600 K": -303, "900 K": -192}, "c": {"300 K": -632, "600 K": -296, "900 K": -197}}, "undoped_conductivity_over_relaxation_time_1e18_per_ohm_m_s": {"300 K": 0.00018, "600 K": 0.053, "900 K": 0.43}, "undoped_conductivity_over_relaxation_time_by_axis_1e18_per_ohm_m_s": {"a": {"300 K": 0.00018, "600 K": 0.051, "900 K": 0.42}, "b": {"300 K": 0.00016, "600 K": 0.049, "900 K": 0.41}, "c": {"300 K": 0.0002, "600 K": 0.058, "900 K": 0.47}}, "undoped_carriers_of_each_sign_per_cm3": {"300 K": 680000000000000.0, "600 K": 2.4e+17, "900 K": 2.4e+18}, "fermi_level_below_the_valence_band_top_eV": {"300 K": [-0.09, -0.03, 0.04, 0.18], "600 K": [-0.26, -0.14, -0.01, 0.15], "900 K": [-0.38, -0.28, -0.1, 0.11]}, "conductivity_mass_in_electron_masses": {"300 K": [0.92, 0.93, 0.97, 1.0], "600 K": [1.0, 1.0, 1.0, 1.1], "900 K": [1.1, 1.1, 1.2, 1.2]}, "seebeck_mass_in_electron_masses": {"300 K": [1.7, 1.8, 2.1, 2.6], "600 K": [2.4, 2.4, 2.4, 2.7], "900 K": [2.6, 2.6, 2.6, 2.8]}, "highest_power_factor_over_relaxation_time_1e10_W_per_m_K2_s": {"300 K": 16, "600 K": 49, "900 K": 76}, "doping_at_that_power_factor_per_cm3": {"300 K": 5e+20, "600 K": 1e+21, "900 K": 1e+21}, "seebeck_coefficient_at_that_power_factor_microvolt_per_K": {"300 K": 107, "600 K": 139, "900 K": 183}, "gap_of_these_bands_eV": 0.47}, "ground_state": {"method": "r²SCAN", "program": "dft", "energy_above_hull_meV_per_atom": 16, "magnetic_order": "none"}, "notes_on_the_results": {"notes": ["The undoped crystal's own electrons and holes change the coefficient by 10 μV/K or more up to 10¹⁸ per cm³ at 600 K and up to 10¹⁹ at 900 K, and the second set's often at heavier doping and lower temperature too. Those values, of which some even have their sign reversed, hang on the gap, and on giving electrons and holes the same relaxation time. r²SCAN usually makes a gap too narrow. HSE06 gives these bands a gap of 1.19 eV.", "The bands have a gap of 0.47 eV, against a gap of 0.48 eV without spin–orbit coupling.", "Within 0.3 eV of their top, the valence bands have maxima at Γ (one valley), at Γ (one valley, 0.06 eV lower), at Γ (one valley, 0.09 eV lower) and at the zone-boundary point k = (0, 1, 0) (one valley, 0.26 eV lower). Here k is in the reciprocal axes of the conventional cell. Valleys with a barrier of under 15 meV between them count as one.", "The highest power factor is sought among the dopings of 10¹⁷ to 10²¹ per cm³ that give the coefficient the carriers' own sign, and leave the Fermi level within 0.5 eV of the gap. At 600 and 900 K it is still rising at one of those limits."]}, "run_times": {"this_property": ["r²SCAN+SOC single point with band energies, 4 runs (8 atoms, 5×5×5 k-mesh): from 17 s (bands at 25 k-points) to 57 s (bands at 166 k-points) on 16 vCPUs (AMD EPYC), summing to 2.4 min.", "BoltzTraP2, band interpolation and Boltzmann transport (8 atoms, 10 bands, 350 irreducible k-points): 22 s on 4 vCPUs (AMD EPYC).", "BoltzTraP2, band interpolation and search for valleys (8 atoms, 10 bands, 350 irreducible k-points): 19 s on 4 vCPUs (AMD EPYC).", "Together these used 41 vCPU-minutes."]}}